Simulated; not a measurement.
{"film": "amorphous Ga–Zn oxide (Ga:Zn = 1:2)", "defect": "one H in an oxygen vacancy", "series": "Single H atoms in oxygen vacancies in amorphous Ga–Zn oxide (Ga:Zn = 1:2), from site to site", "method": "Plane-wave PAW DFT in our DFT code, at the one k-point (¼, ¼, ¼) and at the film's own fixed lattice. r²SCAN found the structures, with the middle of a smooth cutoff at 330 eV in the searches and then at 540 eV. HSE06, DD-PBE0 and HISS are single points at those structures, at 510 eV. DD-PBE0 has 1/ε∞ = 0.302 of exact exchange, by the film's calculated ε∞, and HISS is a double range-separated hybrid. An even number of electrons was relaxed without spin, and then tested for a lower magnetic state in r²SCAN, but in the hybrids only at saddles with a narrow gap. \"HSE06, relaxed\" is no single point, but has each structure converged again in HSE06. At each charge DFT relaxed starting structures about the site, and for a full shell that stayed there a learned potential proposed more. The lowest form at the site was taken, which needn't be the lowest in the cell. Where hops were searched, it then settled, step by step, into any lower minimum that it reaches with its electrons kept, either over less than 0.2 eV or, if that minimum is no hop away, by a way no higher than its lowest hop. Values are for the settled form unless they say otherwise. Only forms with the H on metal were searched, and a hydroxyl beside trapped electrons may lie lower. Further electrons count as the defect's if a metal within 4.2 Å of the H has a good share of them, so their trap may be a new bond beside it. Some starts at −1 moved metals or an O by 1 to 3 Å to make room for one, and how fast such a form arises is unknown. The learned potential followed up only the first round of those starts, and only where that gave a new or lower form. A formation energy has the Fermi level at the conduction edge, counts O from ½O₂ and H from ½H₂ at rest, and has Kumagai and Oba's correction for a charge's images. A level (q/q′) is the Fermi level at which those charges tie. Levels are counted from the same method's conduction edge in the perfect cell, with its atoms at rest, so a negative one is in the gap and a positive one in the band. That edge is at Γ, from a 2×2×2 mesh. Electrons that spread over more than a quarter of the atoms are the band's, and give no value. Atoms' shares and charges, lengths and harmonic wavenumbers are r²SCAN's. A free energy adds the ideal gas and three modes for each atom that comes or goes, and no other change in the film's vibrations or edges. To see whether the glass itself had relaxed, each full shell's form was undone, with any missing O put back in the best of up to 25 holes. A form one hop away wasn't, and may include such a gain. It's the end of one of the lowest few hops, and others may end lower. In, Ga and Zn count as bonded to O within 2.65, 2.35 and 2.5 Å, and to H within 2.45, 2.2 and 2.25. A bond to O is broken or made if it passes that by 0.15 Å on both sides. Coordinates are in Å from the O, the vacant site, the H or the middle of two H.", "film's_making": "The film is modelled by 7 cubic, periodic and stoichiometric cells of 156 atoms, with no surface and no hydrogen of their own. A learned potential cooled each from a melt, at 30 K/ps from 1,900 to 700 K, at no pressure. Most compositions were cooled more slowly, but those like this one then tend to crystallise. 1 more of this film's cells was dropped for beginning to crystallise. r²SCAN relaxed the cells to zero pressure, though a cube keeps a shear stress of about 1 GPa, and aged them: it put a vacancy (neutral, and +2) or a proton at each O, or a hydride beside each metal atom, relaxed, undid that and relaxed again, and kept any form that was over 0.04 eV lower with no O–O or metal–metal bond. A wider search can still find lower ones. A sputtered or ALD film isn't made so, and its structure may differ.", "known_errors": "At 34 sites r²SCAN's search was repeated with twice the effort and another seed. Of their 60 forms, 49 kept their energy within 0.05 eV. Seven came out lower, by up to 0.4 eV (about 30% of r²SCAN's gap), and four higher, by up to 0.75. Forms in five compositions were relaxed again in cells eight times as large, in r²SCAN at the lower cutoff and with no new search. Some bare vacancies then gave their electrons to the band, and fell by 0.4 to 1.5 eV (30% of r²SCAN's gap or more), so the small cell can hold forms that a film wouldn't. They were all three neutral ones whose filled level lay within 0.3 eV of the conduction edge, three of 13 from there to 0.7, and seven of nine at +1 within 0.6, but none of 13 deeper forms. With electrons kept at the defect, 39 levels moved by 0.05 eV (root mean square; 4% of that gap), and 81 formation energies by 0.06, but 20 others, in which more than five atoms move over 0.5 Å, by 0.18 (15%). At the same structures, 16 r²SCAN levels differed in VASP by 0.04 eV, and 40 formation energies by 0.07 (root mean squares; 3 and 5% of the gap). From each method's conduction edge, 29 levels lay on average 0.57 eV higher in r²SCAN than in the RPA with G₀W₀'s edge, and 0.40 higher in HSE06 (19 and 14% of G₀W₀'s gap). DD-PBE0's and HISS's differed from the RPA's by 2 and 5% of it (root mean squares), though their gaps are 17% wider. Those tests were made before starts that rearrange the film were added at −1. With about twice the starts, that form's energy then stayed within 0.05 eV at 11 of 16 sites, fell at two, by up to 0.7 eV (about half of r²SCAN's gap), and rose at three, by up to 0.5. In cells eight times as large, 20 forms with two electrons trapped beside one H were relaxed again too. Five of the nine whose filled level lay over r²SCAN's conduction edge or within 0.3 eV of it gave them to the band, but none of 11 deeper ones. With their electrons kept, their levels moved by 0.05 eV (root mean square; 3% of r²SCAN's gap). ", "lab_check": "We found no measured thermodynamic level or formation energy of this defect in an amorphous film, so those and their trends with composition are unchecked. In crystalline ZnO, r²SCAN makes H on an O site a shallow donor, as is observed. Five of hydrogen's harmonic wavenumbers in crystalline ZnO and In₂O₃ were 5.3% from measured ones in r²SCAN (root mean square, with the stretches' anharmonicity taken out), which just misses our bar of 5%. This defect's two were 8% low and 5% high. HSE06's gap of amorphous InGaZnO₄ is 21% under measured ones, and DD-PBE0's and HISS's are 8 to 9% over.", "cell": {"atoms": "Ga24 Zn48 O84", "side_Å": 12.56, "film's_density_g/cm³": 5.14}, "site": "cell 4, site 104 (Zn4), an O that was chosen at random, apart from its cell's others", "that_O_in_the_perfect_film": {"its_metals_(and_how_many_O_each_has)": "Zn at 1.90 Å (4 O), Zn at 1.92 Å (4 O), Zn at 1.95 Å (3 O), Zn at 2.04 Å (4 O)", "Bader_charge_e": -1.29, "electron's_potential_energy_over_the_mean_at_O_eV": -0.07, "atoms_within_3.5_Å_xyz": "O 0.00 0.00 0.00; Zn 0.87 0.00 1.69; Zn 1.21 -0.55 -1.39; Zn -1.86 0.09 0.59; Zn -0.13 1.87 -0.81; O 0.70 1.13 -2.41; O -2.01 1.93 0.17; O -0.14 1.41 2.54; O 2.92 0.41 -0.84; O -2.54 -1.53 1.23; O 1.48 -2.33 -1.95; O 1.57 -1.55 2.59"}, "cell's_gap_eV": {"r²SCAN": 1.69, "HSE06": 2.92, "DD-PBE0": 4.14, "HISS": 3.82, "HSE06, relaxed": 2.95}, "calculated_static_permittivity_in_the_correction": 10.6, "charges": [{"charge": "+1", "starting_structures": "28", "hydrogen_is": "H on metal", "hydrogen": [{"nearest_O_Å": 2.738, "its_metals": "Zn at 1.65 Å (3 O), Zn at 1.67 Å (3 O)", "Bader_charge_e": -0.42}], "from_the_chosen_site_Å": 0.52, "film's_change": {"furthest_move": "Zn by 1.70 Å", "move_over_0.5_Å": "3 Zn and 2 O", "bonds_broken": "3 Zn–O", "bonds_made": "5 Zn–O"}, "atoms_within_3.5_Å_xyz": "H 0.00 0.00 0.00; Zn 0.66 0.35 1.47; Zn 1.04 0.06 -1.31; Zn -2.17 0.81 0.91; O -0.72 1.43 2.22; O 1.21 -1.76 -1.97; O 0.67 1.60 -2.44; O 0.20 -2.99 0.52; O 2.77 0.92 -0.95; O 1.37 -1.13 2.52; O -2.73 -0.97 1.18; O 2.19 1.43 2.02; Zn -1.76 -2.69 0.80; O -1.93 -2.50 -1.23; Ga -0.23 -2.93 -1.73; O -2.32 2.50 0.17", "H's_wavenumbers_cm⁻¹": [1581, 1080, 507], "formation_energy_eV": {"r²SCAN": 2.93, "HSE06": 3.11, "DD-PBE0": 3.64, "HISS": 3.61, "HSE06, relaxed": 3.06}, "of_which_the_images'_correction_in_r²SCAN_eV": 0.08, "to_add_for_a_free_energy_eV": {"for its H, against 0.05 bar of H₂": {"100 °C": 0.31}, "note": "Those two gases can't be in equilibrium together. In H₂, water sets a far lower potential for O, which wasn't calculated."}}, {"charge": "0", "starting_structures": "11, of which 6 gave electrons to the conduction band", "hydrogen_is": "H on metal", "hydrogen": [{"nearest_O_Å": 2.577, "its_metals": "Zn at 1.66 Å (3 O), Zn at 1.68 Å (3 O), Zn at 2.21 Å (3 O)", "Bader_charge_e": -0.47}], "trapped_electrons": {"of_the_highest_filled_level": "Zn with 2 O has 31% (and gains 0.43 e), Zn with 3 O has 16% (and gains 0.19 e)", "closest_of_those_metals": "Zn–Zn at 2.78 Å, against 3.26 in the perfect film"}, "from_the_chosen_site_Å": 0.39, "film's_change": {"furthest_move": "O by 1.62 Å", "move_over_0.5_Å": "5 O and 4 Zn", "bonds_broken": "1 Ga–O and 5 Zn–O", "bonds_made": "4 Zn–O"}, "trapped_electrons'_Kohn–Sham_level_eV": {"r²SCAN": -0.71, "HSE06": -1.39, "DD-PBE0": -2.47, "HISS": -1.96, "HSE06, relaxed": -1.34}, "formation_energy_eV": {"r²SCAN": 4.26, "HSE06": 4.23, "DD-PBE0": 4.36, "HISS": 4.61, "HSE06, relaxed": 4.23}}, {"charge": "−1", "starting_structures": "107, of which 29 gave electrons to the conduction band, 5 went to another place or bonding and 2 trapped their charge elsewhere in the film", "hydrogen_is": "H on metal", "hydrogen": [{"nearest_O_Å": 2.566, "its_metals": "Zn at 1.66 Å (3 O), Zn at 1.66 Å (3 O), Zn at 2.17 Å (3 O)", "Bader_charge_e": -0.47}], "trapped_electrons": {"of_the_highest_filled_level": "Zn with 2 O has 27% (and gains 0.67 e), Zn with 3 O has 20% (and gains 0.43 e)", "closest_of_those_metals": "Zn–Zn at 2.43 Å, against 3.26 in the perfect film"}, "from_the_chosen_site_Å": 0.43, "film's_change": {"furthest_move": "O by 1.63 Å", "move_over_0.5_Å": "5 O and 5 Zn", "bonds_broken": "1 Ga–O and 6 Zn–O", "bonds_made": "4 Zn–O"}, "atoms_within_3.5_Å_xyz": "H 0.00 0.00 0.00; Zn -0.14 -0.34 1.62; Zn 1.11 -0.45 -1.16; Zn -0.68 1.86 -0.88; O 0.37 1.10 -2.29; O -0.39 1.35 2.48; O -1.92 -1.22 1.72; O -2.36 1.74 0.16; O 2.91 0.04 -0.46; O 1.05 -2.19 -1.95; O 1.14 -1.55 2.47; Zn -3.18 -0.05 0.54; Ga 3.04 1.46 0.74", "H's_wavenumbers_cm⁻¹": [1741, 902, 435], "trapped_electrons'_Kohn–Sham_level_eV": {"r²SCAN": -0.46, "HSE06": -1.1, "DD-PBE0": -2.13, "HISS": -1.57, "HSE06, relaxed": -1.09}, "formation_energy_eV": {"r²SCAN": 4.1, "HSE06": 3.79, "DD-PBE0": 3.44, "HISS": 3.9, "HSE06, relaxed": 3.77}, "of_which_the_images'_correction_in_r²SCAN_eV": 0.1, "to_add_for_a_free_energy_eV": {"note": "Those two gases can't be in equilibrium together. In H₂, water sets a far lower potential for O, which wasn't calculated."}}], "level_(+1/−1)_from_the_conduction_edge_eV": {"r²SCAN": 0.58, "HSE06": 0.34, "DD-PBE0": -0.1, "HISS": 0.14, "HSE06, relaxed": 0.35}, "stable_charge_at_the_conduction_edge,_before_any_hop": {"r²SCAN": "+1", "HSE06": "+1", "DD-PBE0": "−1", "HISS": "+1", "HSE06, relaxed": "+1"}, "those_methods_agree_on_it": false, "formation_energy_of_this_site's_vacancy_with_no_H,_before_any_settling_elsewhere,_by_charge_eV": {"+2": {"r²SCAN": 3.57, "HSE06": 4.01, "DD-PBE0": 5.06, "HISS": 4.91, "HSE06, relaxed": 4.02}, "0": {"r²SCAN": 3.34, "HSE06": 3.21, "DD-PBE0": 3.32, "HISS": 3.6, "HSE06, relaxed": 3.2}}, "energy_of_filling_it_from_H₂,_for_each_H,_with_electrons_at_the_conduction_edge_eV": {"from charge 0 to +1": {"r²SCAN": -0.42, "HSE06": -0.1, "DD-PBE0": 0.32, "HISS": 0.01, "HSE06, relaxed": -0.14}, "from charge +2 to +1": {"r²SCAN": -0.65, "HSE06": -0.9, "DD-PBE0": -1.42, "HISS": -1.31, "HSE06, relaxed": -0.95}}, "notes": ["At charge +1, the film doesn't go back once the defect is undone, but in r²SCAN stays 0.24 eV over where it began.", "At charge −1, a start whose charge was trapped further off, and so doesn't count as this defect's, lay 0.2 eV lower in the search."], "note_on_the_runs": "A run of rough relaxations has up to four, with the time of all and the steps of the longest.", "run_times": ["rough r²SCAN relaxations of a search, in our DFT code, 77 runs (156 atoms): 59 to 1,530 s each on 4 vCPUs (AMD EPYC, AMD EPYC 9755, Intel Xeon).", "relaxations with a learned potential, and not DFT, 2 runs (156 atoms): 4 to 6 s each on one shared H100.", "r²SCAN relaxation and single point, in our DFT code, 7 runs (156 atoms): 206 to 750 s each on 8 vCPUs (AMD EPYC, AMD EPYC 9755, Intel Xeon).", "single points in HSE06, DD-PBE0, HISS, with the search for lower states, in our DFT code, 5 runs (156 atoms): 38 to 126 s each on one H100.", "HSE06 relaxation and single point, in our DFT code, 5 runs (156 atoms): 20 to 60 s each on one H100.", "r²SCAN force constants by finite differences, in our DFT code, 3 runs (156 atoms): 134 to 288 s each on 8 vCPUs (AMD EPYC, AMD EPYC 9755).", "the molecule O₂ in each method, in our DFT code (2 atoms): 43 s on one H200.", "the molecule H₂ in each method, in our DFT code (2 atoms): 42 s on one H200.", "single points in r²SCAN, HSE06, DD-PBE0, HISS, with the search for lower states, in our DFT code (156 atoms): 116 s on one H100.", "single points in HSE06, with the search for lower states, in our DFT code (156 atoms): 33 s on one H100."]}